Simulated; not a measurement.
{"material": "amorphous Al₀.₆La₀.₄O₁.₅ on GaN", "family": "amorphous insulators on GaN and silicon carbide", "design": {"channel": "GaN", "host": "Al", "guest": "La", "share": 0.4, "nitrogen": 0}, "what": "one periodic stack of amorphous Al₀.₆La₀.₄O₁.₅ and GaN(0001), with two interfaces", "formula": "Al28Ga120La18H18N120O78", "method": "Quenched from the melt with the learned potential PET-MAD, and partly relaxed in r²SCAN with the channel's inner planes held. The barriers use this stack's line-up, HSE06 edges for the channel, and dielectric-dependent PBE0 edges for the vibrating glass. The channel is two mirrored halves, whose backs are capped with hydrogen and face each other across a gap.", "check_against_measurements": {"summary": "Barriers for holes were compared with 18 photoemission values from three groups, mostly of simple oxides on GaN. A change of insulator within one group's values was 0.63 eV off, against 1.03 eV for predicting no change, but among the metal oxides alone it was hardly better than predicting no change. Barriers for electrons failed the same check (1.6 eV off, no better than no change), and oxynitrides, the interface's own dipole and the other properties are unchecked.", "properties": {"barrier for holes": {"bar": "missed, with an error in a change of 0.63 eV, where 0.5 was allowed and predicting no change gives 1.03", "least_change_taken_as_resolved": "0.65 eV"}}, "failed": {"barrier for electrons": "an error in a change of 1.63 eV, against a bar of 0.50 and 1.60 for predicting no change"}}, "known_limit": "Against 12 measured cases on GaN and SiC, ten of this method's conduction edges were within about 0.8 eV, as often high as low. MgO's was about 3 eV too low, and that of an oxide of Al and Ti 1.5 eV too high. So a change in the barrier for electrons between insulators was no better than predicting none.", "caveats": ["By our own rule, a cell is partly crystallised if its cations' strongest Bragg peak is over half a perfect crystal's. Glassy ones have 0.15 to 0.4 of it, and some lie between.", "The hybrid's gaps of these glasses can miss those of real films by about 2 eV either way. Silica's is 9.9 eV against a measured 8.9 (Afanas'ev and Stesmans, 2000), and MgO's barriers on GaN are 2.3 eV for holes and 0.1 for electrons, against a measured 1.2 and 2.8 (Supardan and colleagues, 2019)."], "against_photoemission": "This very pair wasn't compared. In the check's Al₂O₃ on GaN, the insulator's conduction edge over the channel's valence edge is 0.13 eV above the median of 3 series of measurements (whose values span 0.8 eV), and the barrier for holes is within 0.1 eV of the median of 2 series of measurements (whose values span 0.8 eV). In the check's Al₀.₆₄Ti₀.₃₆O₁.₆₈ on GaN, the insulator's conduction edge over the channel's valence edge is 1.55 eV above one group's measured value, and the barrier for holes is 0.66 eV above one group's measured value. This design may miss by another amount.", "quench_ps": 13.8, "partly_crystallised": false, "strongest_bragg_peak_of_the_cations": 0.205, "barriers_ev": {"electrons": 2.032, "holes": 1.137}, "r2scan_gap_at_one_k_point_ev": 2.131, "largest_force_left_ev_angstrom": 0.166, "structure_from_learned_potential": {"lattice_angstrom": [[9.567, 5.524, 0.0], [-9.567, 5.524, 0.0], [0.0, 0.0, 47.618]], "sites_fractional": [["Ga", 0.994, 0.492, 0.5873], ["Ga", 0.1659, 0.8266, 0.5891], ["Ga", 0.9978, 0.9969, 0.5924], ["Ga", 0.1658, 0.3301, 0.5911], ["Ga", 0.3362, 0.6646, 0.5836], ["Ga", 0.3325, 0.1639, 0.5898], ["Ga", 0.5001, 0.4957, 0.5866], ["Ga", 0.6675, 0.8322, 0.5876], ["Ga", 0.502, 0.0013, 0.5908], ["Ga", 0.6688, 0.3333, 0.5911], ["Ga", 0.8346, 0.6643, 0.5896], ["Ga", 0.834, 0.164, 0.5887], ["N", 0.1652, 0.6614, 0.5745], ["N", 0.3327, 0.9967, 0.577], ["N", 0.1635, 0.1619, 0.577], ["N", 0.3313, 0.4935, 0.5744], ["N", 0.5031, 0.8366, 0.5753], ["N", 0.5011, 0.3292, 0.576], ["N", 0.6674, 0.6644, 0.5753], ["N", 0.8339, 0.9973, 0.5759], ["N", 0.667, 0.166, 0.5758], ["N", 0.8311, 0.4987, 0.5755], ["N", 0.0017, 0.8326, 0.5768], ["N", 0.0015, 0.3288, 0.5756], ["Ga", 0.1655, 0.6663, 0.5338], ["Ga", 0.3336, 0.9997, 0.5353], ["Ga", 0.1657, 0.1657, 0.5356], ["Ga", 0.3322, 0.4975, 0.5338], ["Ga", 0.5016, 0.8356, 0.5341], ["Ga", 0.5006, 0.332, 0.5348], ["Ga", 0.6673, 0.6665, 0.5343], ["Ga", 0.8344, 0.0002, 0.5348], ["Ga", 0.6667, 0.1669, 0.5351], ["Ga", 0.8322, 0.4996, 0.5346], ["Ga", 0.0002, 0.834, 0.5354], ["Ga", 0.0007, 0.3325, 0.5346], ["N", 0.0, 0.5, 0.5212], ["N", 0.1667, 0.8333, 0.5212], ["N", 0.0, 0.0, 0.5212], ["N", 0.1667, 0.3333, 0.5212], ["N", 0.3333, 0.6667, 0.5212], ["N", 0.3333, 0.1667, 0.5212], ["N", 0.5, 0.5, 0.5212], ["N", 0.6667, 0.8333, 0.5212], ["N", 0.5, 0.0, 0.5212], ["N", 0.6667, 0.3333, 0.5212], ["N", 0.8333, 0.6667, 0.5212], ["N", 0.8333, 0.1667, 0.5212], ["Ga", 0.0, 0.5, 0.4801], ["Ga", 0.1667, 0.8333, 0.4801], ["Ga", 0.0, 0.0, 0.4801], ["Ga", 0.1667, 0.3333, 0.4801], ["Ga", 0.3333, 0.6667, 0.4801], ["Ga", 0.3333, 0.1667, 0.4801], ["Ga", 0.5, 0.5, 0.4801], ["Ga", 0.6667, 0.8333, 0.4801], ["Ga", 0.5, 0.0, 0.4801], ["Ga", 0.6667, 0.3333, 0.4801], ["Ga", 0.8333, 0.6667, 0.4801], ["Ga", 0.8333, 0.1667, 0.4801], ["N", 0.1667, 0.6667, 0.4667], ["N", 0.3333, 1.0, 0.4667], ["N", 0.1667, 0.1667, 0.4667], ["N", 0.3333, 0.5, 0.4667], ["N", 0.5, 0.8333, 0.4667], ["N", 0.5, 0.3333, 0.4667], ["N", 0.6667, 0.6667, 0.4667], ["N", 0.8333, 1.0, 0.4667], ["N", 0.6667, 0.1667, 0.4667], ["N", 0.8333, 0.5, 0.4667], ["N", 0.0, 0.8333, 0.4667], ["N", 1.0, 0.3333, 0.4667], ["Ga", 0.1667, 0.6667, 0.4256], ["Ga", 0.3333, 1.0, 0.4256], ["Ga", 0.1667, 0.1667, 0.4256], ["Ga", 0.3333, 0.5, 0.4256], ["Ga", 0.5, 0.8333, 0.4256], ["Ga", 0.5, 0.3333, 0.4256], ["Ga", 0.6667, 0.6667, 0.4256], ["Ga", 0.8333, 1.0, 0.4256], ["Ga", 0.6667, 0.1667, 0.4256], ["Ga", 0.8333, 0.5, 0.4256], ["Ga", 0.0, 0.8333, 0.4256], ["Ga", 1.0, 0.3333, 0.4256], ["N", 0.0, 0.5, 0.4122], ["N", 0.1667, 0.8333, 0.4122], ["N", 0.0, 0.0, 0.4122], ["N", 0.1667, 0.3333, 0.4122], ["N", 0.3333, 0.6667, 0.4122], ["N", 0.3333, 0.1667, 0.4122], ["N", 0.5, 0.5, 0.4122], ["N", 0.6667, 0.8333, 0.4122], ["N", 0.5, 0.0, 0.4122], ["N", 0.6667, 0.3333, 0.4122], ["N", 0.8333, 0.6667, 0.4122], ["N", 0.8333, 0.1667, 0.4122], ["Ga", 0.0, 0.5, 0.3711], ["Ga", 0.1667, 0.8333, 0.3711], ["Ga", 0.0, 0.0, 0.3711], ["Ga", 0.1667, 0.3333, 0.3711], ["Ga", 0.3333, 0.6667, 0.3711], ["Ga", 0.3333, 0.1667, 0.3711], ["Ga", 0.5, 0.5, 0.3711], ["Ga", 0.6667, 0.8333, 0.3711], ["Ga", 0.5, 0.0, 0.3711], ["Ga", 0.6667, 0.3333, 0.3711], ["Ga", 0.8333, 0.6667, 0.3711], ["Ga", 0.8333, 0.1667, 0.3711], ["N", 0.1667, 0.6667, 0.3576], ["N", 0.3333, 1.0, 0.3576], ["N", 0.1667, 0.1667, 0.3576], ["N", 0.3333, 0.5, 0.3576], ["N", 0.5, 0.8333, 0.3576], ["N", 0.5, 0.3333, 0.3576], ["N", 0.6667, 0.6667, 0.3576], ["N", 0.8333, 1.0, 0.3576], ["N", 0.6667, 0.1667, 0.3576], ["N", 0.8333, 0.5, 0.3576], ["N", 0.0, 0.8333, 0.3576], ["N", 1.0, 0.3333, 0.3576], ["H", 0.3333, 1.0, 0.3362], ["H", 0.1667, 0.1667, 0.3362], ["H", 0.3333, 0.5, 0.3362], ["H", 0.5, 0.8333, 0.3362], ["H", 0.6667, 0.6667, 0.3362], ["H", 0.6667, 0.1667, 0.3362], ["H", 0.8333, 0.5, 0.3362], ["H", 0.0, 0.8333, 0.3362], ["H", 1.0, 0.3333, 0.3362], ["Ga", 0.0009, 0.5063, 0.0004], ["Ga", 0.1736, 0.8372, 0.9982], ["Ga", 0.0017, 0.004, 0.9967], ["Ga", 0.1663, 0.3331, 0.0025], ["Ga", 0.3313, 0.6702, 0.0024], ["Ga", 0.3374, 0.1686, 0.9992], ["Ga", 0.4938, 0.5004, 0.9989], ["Ga", 0.6672, 0.8324, 0.0015], ["Ga", 0.5084, 0.0021, 0.0033], ["Ga", 0.6678, 0.3385, 0.9999], ["Ga", 0.8337, 0.6722, 0.0009], ["Ga", 0.8351, 0.1692, 0.0019], ["N", 0.1651, 0.671, 0.0142], ["N", 0.3378, 0.0016, 0.0134], ["N", 0.1693, 0.1665, 0.0129], ["N", 0.3312, 0.5018, 0.0143], ["N", 0.5004, 0.8324, 0.0148], ["N", 0.5001, 0.3373, 0.0128], ["N", 0.6624, 0.6638, 0.0134], ["N", 0.8361, 0.0013, 0.0139], ["N", 0.6707, 0.1734, 0.0141], ["N", 0.8346, 0.5043, 0.014], ["N", 0.0063, 0.8401, 0.0114], ["N", 0.0002, 0.3382, 0.0135], ["Ga", 0.166, 0.6676, 0.0549], ["Ga", 0.333, 0.9999, 0.0545], ["Ga", 0.1668, 0.1655, 0.0542], ["Ga", 0.3339, 0.5002, 0.0551], ["Ga", 0.5003, 0.8329, 0.0555], ["Ga", 0.4999, 0.3339, 0.0541], ["Ga", 0.6657, 0.6656, 0.0546], ["Ga", 0.8346, 0.9999, 0.0546], ["Ga", 0.6676, 0.1684, 0.0551], ["Ga", 0.8335, 0.5005, 0.0546], ["Ga", 0.0016, 0.8351, 0.0536], ["Ga", 0.0001, 0.3345, 0.0549], ["N", 0.0, 0.5, 0.068], ["N", 0.1667, 0.8333, 0.068], ["N", 0.0, 0.0, 0.068], ["N", 0.1667, 0.3333, 0.068], ["N", 0.3333, 0.6667, 0.068], ["N", 0.3333, 0.1667, 0.068], ["N", 0.5, 0.5, 0.068], ["N", 0.6667, 0.8333, 0.068], ["N", 0.5, 0.0, 0.068], ["N", 0.6667, 0.3333, 0.068], ["N", 0.8333, 0.6667, 0.068], ["N", 0.8333, 0.1667, 0.068], ["Ga", 0.0, 0.5, 0.1091], ["Ga", 0.1667, 0.8333, 0.1091], ["Ga", 0.0, 0.0, 0.1091], ["Ga", 0.1667, 0.3333, 0.1091], ["Ga", 0.3333, 0.6667, 0.1091], ["Ga", 0.3333, 0.1667, 0.1091], ["Ga", 0.5, 0.5, 0.1091], ["Ga", 0.6667, 0.8333, 0.1091], ["Ga", 0.5, 0.0, 0.1091], ["Ga", 0.6667, 0.3333, 0.1091], ["Ga", 0.8333, 0.6667, 0.1091], ["Ga", 0.8333, 0.1667, 0.1091], ["N", 0.1667, 0.6667, 0.1225], ["N", 0.3333, 1.0, 0.1225], ["N", 0.1667, 0.1667, 0.1225], ["N", 0.3333, 0.5, 0.1225], ["N", 0.5, 0.8333, 0.1225], ["N", 0.5, 0.3333, 0.1225], ["N", 0.6667, 0.6667, 0.1225], ["N", 0.8333, 1.0, 0.1225], ["N", 0.6667, 0.1667, 0.1225], ["N", 0.8333, 0.5, 0.1225], ["N", 0.0, 0.8333, 0.1225], ["N", 1.0, 0.3333, 0.1225], ["Ga", 0.1667, 0.6667, 0.1636], ["Ga", 0.3333, 1.0, 0.1636], ["Ga", 0.1667, 0.1667, 0.1636], ["Ga", 0.3333, 0.5, 0.1636], ["Ga", 0.5, 0.8333, 0.1636], ["Ga", 0.5, 0.3333, 0.1636], ["Ga", 0.6667, 0.6667, 0.1636], ["Ga", 0.8333, 1.0, 0.1636], ["Ga", 0.6667, 0.1667, 0.1636], ["Ga", 0.8333, 0.5, 0.1636], ["Ga", 0.0, 0.8333, 0.1636], ["Ga", 1.0, 0.3333, 0.1636], ["N", 0.0, 0.5, 0.1771], ["N", 0.1667, 0.8333, 0.1771], ["N", 0.0, 0.0, 0.1771], ["N", 0.1667, 0.3333, 0.1771], ["N", 0.3333, 0.6667, 0.1771], ["N", 0.3333, 0.1667, 0.1771], ["N", 0.5, 0.5, 0.1771], ["N", 0.6667, 0.8333, 0.1771], ["N", 0.5, 0.0, 0.1771], ["N", 0.6667, 0.3333, 0.1771], ["N", 0.8333, 0.6667, 0.1771], ["N", 0.8333, 0.1667, 0.1771], ["Ga", 0.0, 0.5, 0.2182], ["Ga", 0.1667, 0.8333, 0.2182], ["Ga", 0.0, 0.0, 0.2182], ["Ga", 0.1667, 0.3333, 0.2182], ["Ga", 0.3333, 0.6667, 0.2182], ["Ga", 0.3333, 0.1667, 0.2182], ["Ga", 0.5, 0.5, 0.2182], ["Ga", 0.6667, 0.8333, 0.2182], ["Ga", 0.5, 0.0, 0.2182], ["Ga", 0.6667, 0.3333, 0.2182], ["Ga", 0.8333, 0.6667, 0.2182], ["Ga", 0.8333, 0.1667, 0.2182], ["N", 0.1667, 0.6667, 0.2316], ["N", 0.3333, 1.0, 0.2316], ["N", 0.1667, 0.1667, 0.2316], ["N", 0.3333, 0.5, 0.2316], ["N", 0.5, 0.8333, 0.2316], ["N", 0.5, 0.3333, 0.2316], ["N", 0.6667, 0.6667, 0.2316], ["N", 0.8333, 1.0, 0.2316], ["N", 0.6667, 0.1667, 0.2316], ["N", 0.8333, 0.5, 0.2316], ["N", 0.0, 0.8333, 0.2316], ["N", 1.0, 0.3333, 0.2316], ["H", 0.3333, 1.0, 0.253], ["H", 0.1667, 0.1667, 0.253], ["H", 0.3333, 0.5, 0.253], ["H", 0.5, 0.8333, 0.253], ["H", 0.6667, 0.6667, 0.253], ["H", 0.6667, 0.1667, 0.253], ["H", 0.8333, 0.5, 0.253], ["H", 0.0, 0.8333, 0.253], ["H", 1.0, 0.3333, 0.253], ["Al", 0.8449, 0.276, 0.8547], ["O", 0.181, 0.326, 0.6303], ["O", 0.201, 0.105, 0.8676], ["O", 0.4669, 0.7518, 0.8656], ["O", 0.6376, 0.8285, 0.7825], ["La", 0.6859, 0.2722, 0.7155], ["O", 0.7923, 0.829, 0.828], ["La", 0.7428, 0.7542, 0.9233], ["O", 0.3837, 0.836, 0.6899], ["O", 0.69, 0.3318, 0.6292], ["La", 0.2855, 0.3374, 0.7667], ["Al", 0.083, 0.4626, 0.7298], ["O", 0.1009, 0.7967, 0.8548], ["O", 0.723, 0.187, 0.8848], ["La", 0.1649, 0.9325, 0.8974], ["O", 0.6664, 0.844, 0.9634], ["Al", 0.6777, 0.1755, 0.6402], ["O", 0.3437, 0.6632, 0.6232], ["O", 0.4661, 0.5089, 0.8416], ["O", 0.946, 0.3538, 0.7072], ["O", 0.1732, 0.9744, 0.8076], ["O", 0.1535, 0.3335, 0.9629], ["O", 0.4668, 0.6541, 0.673], ["O", 0.2034, 0.519, 0.9209], ["O", 0.5336, 0.2843, 0.8819], ["O", 0.7913, 0.3477, 0.8294], ["O", 0.3352, 0.1796, 0.6286], ["Al", 0.3186, 0.6524, 0.6868], ["Al", 0.2944, 0.4962, 0.9495], ["Al", 0.8362, 0.5261, 0.9492], ["La", 0.9869, 0.9192, 0.7084], ["O", 0.0022, 0.2347, 0.912], ["O", 0.7424, 0.4954, 0.6989], ["Al", 0.1591, 0.9788, 0.7703], ["La", 0.2331, 0.8008, 0.7276], ["O", 0.8971, 0.0697, 0.7024], ["Al", 0.3577, 0.2244, 0.7], ["O", 0.4444, 0.4873, 0.9602], ["O", 0.4417, 0.0182, 0.8599], ["La", 0.5326, 0.0214, 0.7775], ["O", 0.2325, 0.2717, 0.8181], ["Al", 0.98, 0.6477, 0.7707], ["O", 0.2587, 0.5736, 0.7193], ["Al", 0.6843, 0.9989, 0.9499], ["O", 0.3194, 0.9931, 0.7594], ["Al", 0.0045, 0.1852, 0.9478], ["O", 0.9805, 0.4187, 0.8742], ["O", 0.1948, 0.0817, 0.6915], ["La", 0.3083, 0.9861, 0.6596], ["Al", 0.4421, 0.588, 0.8734], ["O", 0.9247, 0.8183, 0.8949], ["Al", 0.472, 0.8862, 0.846], ["O", 0.8264, 0.6698, 0.9626], ["Al", 0.5145, 0.7226, 0.7574], ["La", 0.4067, 0.2273, 0.8406], ["O", 0.8382, 0.1554, 0.9623], ["Al", 0.3878, 0.0115, 0.9505], ["O", 0.4226, 0.3279, 0.7302], ["O", 0.4306, 0.0532, 0.9157], ["O", 0.1614, 0.5836, 0.669], ["O", 0.0077, 0.0355, 0.9584], ["Al", 0.7278, 0.3704, 0.797], ["La", 0.9786, 0.2454, 0.6666], ["O", 0.0119, 0.5014, 0.6254], ["O", 0.9997, 0.5428, 0.961], ["La", 0.8957, 0.1391, 0.7523], ["Al", 0.3386, 0.3319, 0.6412], ["O", 0.7162, 0.2552, 0.7704], ["Al", 0.1768, 0.8301, 0.8224], ["O", 0.4749, 0.4947, 0.6259], ["O", 0.9016, 0.1496, 0.8592], ["O", 0.0401, 0.5813, 0.7447], ["O", 0.1069, 0.0919, 0.7564], ["O", 0.5176, 0.026, 0.6298], ["Al", 0.1635, 0.6557, 0.9414], ["O", 0.3688, 0.1536, 0.9616], ["O", 0.2306, 0.8465, 0.959], ["La", 0.6429, 0.6099, 0.8045], ["O", 0.6893, 0.3703, 0.9618], ["Al", 0.4862, 0.6521, 0.6372], ["O", 0.5936, 0.7566, 0.7249], ["O", 0.5617, 0.3539, 0.8045], ["O", 0.5367, 0.0074, 0.9636], ["O", 0.0289, 0.8142, 0.7561], ["La", 0.5216, 0.3641, 0.926], ["Al", 0.2676, 0.6794, 0.7957], ["La", 0.5673, 0.5492, 0.7051], ["O", 0.2603, 0.5305, 0.807], ["O", 0.7693, 0.5232, 0.9156], ["O", 0.3796, 0.359, 0.6766], ["O", 0.4671, 0.1544, 0.6927], ["Al", 0.8381, 0.1217, 0.894], ["O", 0.1091, 0.6886, 0.7973], ["Al", 0.7337, 0.9316, 0.8108], ["O", 0.3373, 0.826, 0.8197], ["La", 0.9121, 0.5849, 0.6653], ["O", 0.6192, 0.9821, 0.8247], ["O", 0.786, 0.7884, 0.678], ["La", 0.0221, 0.045, 0.835], ["La", 0.6429, 0.9261, 0.6916], ["O", 0.8246, 0.1653, 0.6272], ["O", 0.6448, 0.0402, 0.7351], ["O", 0.081, 0.7881, 0.6895], ["Al", 0.1791, 0.6355, 0.6343], ["O", 0.8314, 0.675, 0.6285], ["O", 0.6514, 0.7967, 0.6275], ["Al", 0.283, 0.435, 0.8326], ["O", 0.25, 0.4474, 0.8692], ["O", 0.8852, 0.0785, 0.7986], ["Al", 0.1099, 0.4062, 0.893], ["O", 0.2956, 0.6437, 0.9643], ["La", 0.9219, 0.6018, 0.8772], ["Al", 0.8153, 0.8159, 0.6418], ["O", 0.0923, 0.3505, 0.7546], ["O", 0.0978, 0.6936, 0.911], ["O", 0.7229, 0.1666, 0.6753], ["O", 0.3741, 0.7551, 0.7657], ["O", 0.4924, 0.5587, 0.7665], ["O", 0.5225, 0.5663, 0.903], ["O", 0.9579, 0.9727, 0.6304], ["Al", 0.5418, 0.1303, 0.8868], ["O", 0.8171, 0.5511, 0.7862], ["O", 0.1779, 0.7931, 0.6275], ["O", 0.7368, 0.9829, 0.9159]]}, "structure_after_r2scan": {"lattice_angstrom": [[9.567, 5.524, 0.0], [-9.567, 5.524, 0.0], [0.0, 0.0, 47.618]], "sites_fractional": [["Ga", 0.9918, 0.4915, 0.5874], ["Ga", 0.1641, 0.8273, 0.589], ["Ga", 0.9937, 0.9945, 0.5925], ["Ga", 0.1621, 0.3282, 0.5909], ["Ga", 0.3331, 0.6628, 0.5836], ["Ga", 0.3295, 0.1624, 0.5901], ["Ga", 0.4974, 0.4944, 0.5872], ["Ga", 0.6641, 0.83, 0.5881], ["Ga", 0.4976, 0.9992, 0.5906], ["Ga", 0.6663, 0.3318, 0.5914], ["Ga", 0.8322, 0.6624, 0.5905], ["Ga", 0.8304, 0.1624, 0.5889], ["N", 0.1631, 0.6611, 0.5744], ["N", 0.3304, 0.9966, 0.5765], ["N", 0.1605, 0.1602, 0.577], ["N", 0.3289, 0.492, 0.5744], ["N", 0.5005, 0.8349, 0.5753], ["N", 0.4985, 0.3283, 0.5763], ["N", 0.665, 0.6627, 0.5756], ["N", 0.8303, 0.9957, 0.576], ["N", 0.664, 0.1645, 0.5758], ["N", 0.8286, 0.4974, 0.5756], ["N", 0.9985, 0.8308, 0.5768], ["N", 0.9982, 0.3276, 0.5757], ["Ga", 0.1653, 0.6663, 0.5339], ["Ga", 0.3333, 1.0, 0.5353], ["Ga", 0.1652, 0.1653, 0.5358], ["Ga", 0.3321, 0.4973, 0.5339], ["Ga", 0.5016, 0.8356, 0.5343], ["Ga", 0.5003, 0.332, 0.5351], ["Ga", 0.6671, 0.6662, 0.5347], ["Ga", 0.8339, 1.0, 0.535], ["Ga", 0.6664, 0.1668, 0.5352], ["Ga", 0.8319, 0.4997, 0.5349], ["Ga", 0.9996, 0.8336, 0.5356], ["Ga", 0.0004, 0.3323, 0.5348], ["N", 0.0, 0.5, 0.5212], ["N", 0.1667, 0.8333, 0.5212], ["N", 0.0, 0.0, 0.5212], ["N", 0.1667, 0.3333, 0.5212], ["N", 0.3333, 0.6667, 0.5212], ["N", 0.3333, 0.1667, 0.5212], ["N", 0.5, 0.5, 0.5212], ["N", 0.6667, 0.8333, 0.5212], ["N", 0.5, 0.0, 0.5212], ["N", 0.6667, 0.3333, 0.5212], ["N", 0.8333, 0.6667, 0.5212], ["N", 0.8333, 0.1667, 0.5212], ["Ga", 0.0, 0.5, 0.4801], ["Ga", 0.1667, 0.8333, 0.4801], ["Ga", 0.0, 0.0, 0.4801], ["Ga", 0.1667, 0.3333, 0.4801], ["Ga", 0.3333, 0.6667, 0.4801], ["Ga", 0.3333, 0.1667, 0.4801], ["Ga", 0.5, 0.5, 0.4801], ["Ga", 0.6667, 0.8333, 0.4801], ["Ga", 0.5, 0.0, 0.4801], ["Ga", 0.6667, 0.3333, 0.4801], ["Ga", 0.8333, 0.6667, 0.4801], ["Ga", 0.8333, 0.1667, 0.4801], ["N", 0.1667, 0.6667, 0.4667], ["N", 0.3333, 1.0, 0.4667], ["N", 0.1667, 0.1667, 0.4667], ["N", 0.3333, 0.5, 0.4667], ["N", 0.5, 0.8333, 0.4667], ["N", 0.5, 0.3333, 0.4667], ["N", 0.6667, 0.6667, 0.4667], ["N", 0.8333, 1.0, 0.4667], ["N", 0.6667, 0.1667, 0.4667], ["N", 0.8333, 0.5, 0.4667], ["N", 0.0, 0.8333, 0.4667], ["N", 1.0, 0.3333, 0.4667], ["Ga", 0.1667, 0.6667, 0.4256], ["Ga", 0.3333, 1.0, 0.4256], ["Ga", 0.1667, 0.1667, 0.4256], ["Ga", 0.3333, 0.5, 0.4256], ["Ga", 0.5, 0.8333, 0.4256], ["Ga", 0.5, 0.3333, 0.4256], ["Ga", 0.6667, 0.6667, 0.4256], ["Ga", 0.8333, 1.0, 0.4256], ["Ga", 0.6667, 0.1667, 0.4256], ["Ga", 0.8333, 0.5, 0.4256], ["Ga", 0.0, 0.8333, 0.4256], ["Ga", 1.0, 0.3333, 0.4256], ["N", 0.0, 0.5, 0.4122], ["N", 0.1667, 0.8333, 0.4122], ["N", 0.0, 0.0, 0.4122], ["N", 0.1667, 0.3333, 0.4122], ["N", 0.3333, 0.6667, 0.4122], ["N", 0.3333, 0.1667, 0.4122], ["N", 0.5, 0.5, 0.4122], ["N", 0.6667, 0.8333, 0.4122], ["N", 0.5, 0.0, 0.4122], ["N", 0.6667, 0.3333, 0.4122], ["N", 0.8333, 0.6667, 0.4122], ["N", 0.8333, 0.1667, 0.4122], ["Ga", 0.0, 0.5, 0.3711], ["Ga", 0.1667, 0.8333, 0.3711], ["Ga", 0.0, 0.0, 0.3711], ["Ga", 0.1667, 0.3333, 0.3711], ["Ga", 0.3333, 0.6667, 0.3711], ["Ga", 0.3333, 0.1667, 0.3711], ["Ga", 0.5, 0.5, 0.3711], ["Ga", 0.6667, 0.8333, 0.3711], ["Ga", 0.5, 0.0, 0.3711], ["Ga", 0.6667, 0.3333, 0.3711], ["Ga", 0.8333, 0.6667, 0.3711], ["Ga", 0.8333, 0.1667, 0.3711], ["N", 0.1667, 0.6667, 0.3576], ["N", 0.3333, 1.0, 0.3576], ["N", 0.1667, 0.1667, 0.3576], ["N", 0.3333, 0.5, 0.3576], ["N", 0.5, 0.8333, 0.3576], ["N", 0.5, 0.3333, 0.3576], ["N", 0.6667, 0.6667, 0.3576], ["N", 0.8333, 1.0, 0.3576], ["N", 0.6667, 0.1667, 0.3576], ["N", 0.8333, 0.5, 0.3576], ["N", 0.0, 0.8333, 0.3576], ["N", 1.0, 0.3333, 0.3576], ["H", 0.3333, 1.0, 0.3362], ["H", 0.1667, 0.1667, 0.3362], ["H", 0.3333, 0.5, 0.3362], ["H", 0.5, 0.8333, 0.3362], ["H", 0.6667, 0.6667, 0.3362], ["H", 0.6667, 0.1667, 0.3362], ["H", 0.8333, 0.5, 0.3362], ["H", 0.0, 0.8333, 0.3362], ["H", 1.0, 0.3333, 0.3362], ["Ga", 0.0003, 0.5062, 0.0002], ["Ga", 0.173, 0.8364, 0.9984], ["Ga", 0.0043, 0.0074, 0.9963], ["Ga", 0.1735, 0.3394, 0.9996], ["Ga", 0.333, 0.6699, 1.0], ["Ga", 0.3382, 0.169, 0.9998], ["Ga", 0.4973, 0.5035, 0.9992], ["Ga", 0.6688, 0.8343, 0.0025], ["Ga", 0.5088, 0.0033, 0.0033], ["Ga", 0.6698, 0.3404, 0.9999], ["Ga", 0.8356, 0.6744, 0.0009], ["Ga", 0.8376, 0.1709, 0.002], ["N", 0.1673, 0.6707, 0.0135], ["N", 0.338, 0.0013, 0.0135], ["N", 0.1713, 0.1709, 0.0124], ["N", 0.3336, 0.5047, 0.014], ["N", 0.4998, 0.8329, 0.0145], ["N", 0.5017, 0.3381, 0.013], ["N", 0.6657, 0.6665, 0.0139], ["N", 0.8389, 0.0035, 0.014], ["N", 0.6724, 0.1744, 0.0141], ["N", 0.8358, 0.5062, 0.0142], ["N", 0.008, 0.8427, 0.0115], ["N", 0.0048, 0.3398, 0.0127], ["Ga", 0.1668, 0.6675, 0.0544], ["Ga", 0.333, 0.9998, 0.0545], ["Ga", 0.1669, 0.1668, 0.0537], ["Ga", 0.3333, 0.5005, 0.0545], ["Ga", 0.4993, 0.8323, 0.0552], ["Ga", 0.5002, 0.3342, 0.0541], ["Ga", 0.666, 0.6657, 0.0547], ["Ga", 0.8351, 0.0004, 0.0546], ["Ga", 0.6678, 0.1685, 0.055], ["Ga", 0.8336, 0.5008, 0.0547], ["Ga", 0.0019, 0.8356, 0.0535], ["Ga", 0.0014, 0.3349, 0.0543], ["N", 0.0, 0.5, 0.068], ["N", 0.1667, 0.8333, 0.068], ["N", 0.0, 0.0, 0.068], ["N", 0.1667, 0.3333, 0.068], ["N", 0.3333, 0.6667, 0.068], ["N", 0.3333, 0.1667, 0.068], ["N", 0.5, 0.5, 0.068], ["N", 0.6667, 0.8333, 0.068], ["N", 0.5, 0.0, 0.068], ["N", 0.6667, 0.3333, 0.068], ["N", 0.8333, 0.6667, 0.068], ["N", 0.8333, 0.1667, 0.068], ["Ga", 0.0, 0.5, 0.1091], ["Ga", 0.1667, 0.8333, 0.1091], ["Ga", 0.0, 0.0, 0.1091], ["Ga", 0.1667, 0.3333, 0.1091], ["Ga", 0.3333, 0.6667, 0.1091], ["Ga", 0.3333, 0.1667, 0.1091], ["Ga", 0.5, 0.5, 0.1091], ["Ga", 0.6667, 0.8333, 0.1091], ["Ga", 0.5, 0.0, 0.1091], ["Ga", 0.6667, 0.3333, 0.1091], ["Ga", 0.8333, 0.6667, 0.1091], ["Ga", 0.8333, 0.1667, 0.1091], ["N", 0.1667, 0.6667, 0.1225], ["N", 0.3333, 1.0, 0.1225], ["N", 0.1667, 0.1667, 0.1225], ["N", 0.3333, 0.5, 0.1225], ["N", 0.5, 0.8333, 0.1225], ["N", 0.5, 0.3333, 0.1225], ["N", 0.6667, 0.6667, 0.1225], ["N", 0.8333, 1.0, 0.1225], ["N", 0.6667, 0.1667, 0.1225], ["N", 0.8333, 0.5, 0.1225], ["N", 0.0, 0.8333, 0.1225], ["N", 1.0, 0.3333, 0.1225], ["Ga", 0.1667, 0.6667, 0.1636], ["Ga", 0.3333, 1.0, 0.1636], ["Ga", 0.1667, 0.1667, 0.1636], ["Ga", 0.3333, 0.5, 0.1636], ["Ga", 0.5, 0.8333, 0.1636], ["Ga", 0.5, 0.3333, 0.1636], ["Ga", 0.6667, 0.6667, 0.1636], ["Ga", 0.8333, 1.0, 0.1636], ["Ga", 0.6667, 0.1667, 0.1636], ["Ga", 0.8333, 0.5, 0.1636], ["Ga", 0.0, 0.8333, 0.1636], ["Ga", 1.0, 0.3333, 0.1636], ["N", 0.0, 0.5, 0.1771], ["N", 0.1667, 0.8333, 0.1771], ["N", 0.0, 0.0, 0.1771], ["N", 0.1667, 0.3333, 0.1771], ["N", 0.3333, 0.6667, 0.1771], ["N", 0.3333, 0.1667, 0.1771], ["N", 0.5, 0.5, 0.1771], ["N", 0.6667, 0.8333, 0.1771], ["N", 0.5, 0.0, 0.1771], ["N", 0.6667, 0.3333, 0.1771], ["N", 0.8333, 0.6667, 0.1771], ["N", 0.8333, 0.1667, 0.1771], ["Ga", 0.0, 0.5, 0.2182], ["Ga", 0.1667, 0.8333, 0.2182], ["Ga", 0.0, 0.0, 0.2182], ["Ga", 0.1667, 0.3333, 0.2182], ["Ga", 0.3333, 0.6667, 0.2182], ["Ga", 0.3333, 0.1667, 0.2182], ["Ga", 0.5, 0.5, 0.2182], ["Ga", 0.6667, 0.8333, 0.2182], ["Ga", 0.5, 0.0, 0.2182], ["Ga", 0.6667, 0.3333, 0.2182], ["Ga", 0.8333, 0.6667, 0.2182], ["Ga", 0.8333, 0.1667, 0.2182], ["N", 0.1667, 0.6667, 0.2316], ["N", 0.3333, 1.0, 0.2316], ["N", 0.1667, 0.1667, 0.2316], ["N", 0.3333, 0.5, 0.2316], ["N", 0.5, 0.8333, 0.2316], ["N", 0.5, 0.3333, 0.2316], ["N", 0.6667, 0.6667, 0.2316], ["N", 0.8333, 1.0, 0.2316], ["N", 0.6667, 0.1667, 0.2316], ["N", 0.8333, 0.5, 0.2316], ["N", 0.0, 0.8333, 0.2316], ["N", 1.0, 0.3333, 0.2316], ["H", 0.3333, 1.0, 0.253], ["H", 0.1667, 0.1667, 0.253], ["H", 0.3333, 0.5, 0.253], ["H", 0.5, 0.8333, 0.253], ["H", 0.6667, 0.6667, 0.253], ["H", 0.6667, 0.1667, 0.253], ["H", 0.8333, 0.5, 0.253], ["H", 0.0, 0.8333, 0.253], ["H", 1.0, 0.3333, 0.253], ["Al", 0.8193, 0.2689, 0.8562], ["O", 0.1709, 0.3202, 0.6301], ["O", 0.1765, 0.0964, 0.8724], ["O", 0.435, 0.7471, 0.8695], ["O", 0.6343, 0.8431, 0.781], ["La", 0.6718, 0.2637, 0.7158], ["O", 0.7619, 0.8133, 0.8304], ["La", 0.7134, 0.7409, 0.9258], ["O", 0.374, 0.8365, 0.6927], ["O", 0.684, 0.3266, 0.6294], ["La", 0.2531, 0.3364, 0.7675], ["Al", 0.0566, 0.4569, 0.7281], ["O", 0.0701, 0.7954, 0.8563], ["O", 0.6978, 0.1749, 0.8859], ["La", 0.1287, 0.9281, 0.904], ["O", 0.6667, 0.8481, 0.9646], ["Al", 0.6674, 0.1683, 0.6404], ["O", 0.3378, 0.6603, 0.6229], ["O", 0.4325, 0.5024, 0.8461], ["O", 0.9352, 0.3782, 0.7004], ["O", 0.155, 0.9693, 0.8097], ["O", 0.1675, 0.3413, 0.9597], ["O", 0.4545, 0.6525, 0.6736], ["O", 0.1777, 0.5207, 0.9204], ["O", 0.5125, 0.2793, 0.884], ["O", 0.7734, 0.3421, 0.8301], ["O", 0.3275, 0.1759, 0.6289], ["Al", 0.309, 0.6535, 0.6885], ["Al", 0.3151, 0.5119, 0.9423], ["Al", 0.8316, 0.5309, 0.9483], ["La", 0.9735, 0.9136, 0.7096], ["O", 0.9837, 0.2309, 0.9123], ["O", 0.7237, 0.4856, 0.6993], ["Al", 0.1399, 0.9726, 0.7723], ["La", 0.2154, 0.7925, 0.7299], ["O", 0.8828, 0.0663, 0.7044], ["Al", 0.3357, 0.2222, 0.7014], ["O", 0.4591, 0.498, 0.9612], ["O", 0.4245, 0.0199, 0.8589], ["La", 0.5138, 0.0174, 0.7785], ["O", 0.2071, 0.2609, 0.8201], ["Al", 0.9576, 0.6402, 0.772], ["O", 0.2369, 0.5682, 0.7201], ["Al", 0.6827, 0.0012, 0.9507], ["O", 0.299, 0.9863, 0.7607], ["Al", 0.0074, 0.1922, 0.9476], ["O", 0.9438, 0.4127, 0.8771], ["O", 0.1763, 0.0797, 0.6911], ["La", 0.298, 0.9825, 0.6617], ["Al", 0.3892, 0.5762, 0.8766], ["O", 0.8919, 0.818, 0.8967], ["Al", 0.4474, 0.8791, 0.8479], ["O", 0.828, 0.6764, 0.9625], ["Al", 0.4996, 0.7198, 0.7598], ["La", 0.3767, 0.2165, 0.8429], ["O", 0.8389, 0.1562, 0.9625], ["Al", 0.3804, 0.004, 0.9507], ["O", 0.3892, 0.3284, 0.7313], ["O", 0.408, 0.0407, 0.9156], ["O", 0.1596, 0.5956, 0.6689], ["O", 0.0131, 0.0424, 0.958], ["Al", 0.705, 0.3642, 0.7985], ["La", 0.9663, 0.2344, 0.6668], ["O", 0.0096, 0.5048, 0.6254], ["O", 0.9909, 0.5394, 0.9615], ["La", 0.8694, 0.1125, 0.756], ["Al", 0.328, 0.3267, 0.6415], ["O", 0.6892, 0.25, 0.7713], ["Al", 0.1534, 0.8223, 0.8246], ["O", 0.4655, 0.4902, 0.6264], ["O", 0.881, 0.1463, 0.8603], ["O", 0.0146, 0.5711, 0.7457], ["O", 0.0879, 0.0858, 0.7584], ["O", 0.5075, 0.0217, 0.6294], ["Al", 0.1503, 0.6479, 0.941], ["O", 0.3655, 0.1487, 0.9622], ["O", 0.2224, 0.8431, 0.9591], ["La", 0.6156, 0.5954, 0.8083], ["O", 0.6883, 0.3727, 0.9619], ["Al", 0.4774, 0.6483, 0.6379], ["O", 0.5685, 0.7405, 0.7264], ["O", 0.5409, 0.3468, 0.8081], ["O", 0.5337, 0.0084, 0.9635], ["O", 0.0104, 0.8082, 0.7575], ["La", 0.5035, 0.3475, 0.9292], ["Al", 0.2442, 0.6707, 0.7975], ["La", 0.5511, 0.541, 0.7053], ["O", 0.228, 0.5144, 0.807], ["O", 0.7422, 0.5248, 0.9166], ["O", 0.3637, 0.3551, 0.6769], ["O", 0.4496, 0.1565, 0.6951], ["Al", 0.8178, 0.115, 0.895], ["O", 0.0871, 0.6833, 0.7986], ["Al", 0.7131, 0.9225, 0.8129], ["O", 0.3091, 0.8102, 0.8228], ["La", 0.9074, 0.5721, 0.6677], ["O", 0.5929, 0.9659, 0.8259], ["O", 0.7751, 0.7873, 0.6786], ["La", 0.9975, 0.0269, 0.839], ["La", 0.6309, 0.918, 0.6936], ["O", 0.8172, 0.1625, 0.6273], ["O", 0.629, 0.0334, 0.7363], ["O", 0.0708, 0.7859, 0.6909], ["Al", 0.1763, 0.6401, 0.6342], ["O", 0.8277, 0.6701, 0.6294], ["O", 0.6437, 0.789, 0.6276], ["Al", 0.2518, 0.4242, 0.8338], ["O", 0.2062, 0.4424, 0.8687], ["O", 0.8713, 0.0677, 0.8027], ["Al", 0.0766, 0.4015, 0.8944], ["O", 0.3003, 0.6464, 0.9616], ["La", 0.8961, 0.5993, 0.8774], ["Al", 0.8075, 0.8091, 0.6425], ["O", 0.0528, 0.3312, 0.7508], ["O", 0.0605, 0.6861, 0.9139], ["O", 0.7037, 0.1523, 0.6756], ["O", 0.3566, 0.7488, 0.7683], ["O", 0.4693, 0.557, 0.7717], ["O", 0.4295, 0.5385, 0.9107], ["O", 0.9471, 0.9667, 0.6301], ["Al", 0.5186, 0.1232, 0.8871], ["O", 0.7943, 0.545, 0.7878], ["O", 0.1797, 0.7993, 0.6271], ["O", 0.7205, 0.9745, 0.9165]]}, "definitions": "The barrier for holes is the channel's valence edge less the insulator's, and that for electrons is the insulator's conduction edge less the channel's. By our own rule, the glass's valence edge passes over one filled level for every 20 anions, which in oxides usually puts it 0.2 to 0.7 eV under the highest, and with nitrogen can put it further. Its conduction edge passes over up to as many empty levels that are spread over fewer than ten atoms.", "run_times": ["r²SCAN and HSE06 on the channel's crystal (4 atoms): 11 s on 16 vCPUs (Intel Xeon).", "melt, quench and vibrations of the glass with PET-MAD, 6 runs (105 atoms): 1,071 to 1,302 s each on 4 vCPUs (Intel Xeon).", "r²SCAN relaxation of the glass in the DFT code, 6 runs (105 atoms): 210 to 512 s each on 16 vCPUs (AMD EPYC, Intel Xeon).", "levels of the glass in the DFT code, once with HSE06 and twice with dielectric-dependent PBE0, 6 runs (105 atoms): 208 to 375 s each on 16 vCPUs (AMD EPYC).", "melt and quench of the insulator on the channel with PET-MAD, 10 runs (292 atoms): 674 to 2,848 s each on 16 vCPUs (AMD EPYC, Intel Xeon).", "r²SCAN relaxation of the stack in the DFT code, 10 runs (382 atoms): 507 to 1,416 s each on 16 vCPUs (AMD EPYC, Intel Xeon)."]}